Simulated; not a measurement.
{"formula": "Cs2NaAlH6", "space_group": "Fm-3m", "property": "spin–orbit splittings at the band edges", "method": {"name": "r²SCAN with spin–orbit coupling", "program": "dft", "known_error": "In our tests on 11 semiconductors with no atom heavier than tellurium, r²SCAN's split-off energies were typically 5% under the measured ones (in Carrier and Wei, arXiv:cond-mat/0403409), while its gaps are usually too narrow, and its spin splittings have had only one test against measurement (Sakano et al., arXiv:1205.3005)."}, "notes": ["The bands, and so the gap, were made self-consistent with spin–orbit coupling, with no atom moved.", "The crystal has an inversion, which with time reversal keeps every level twofold, so no band's spins are split.", "The remaining notes are on the crystal's structure and ground state.", "The gap in r²SCAN is typically 20 to 30% too narrow, by our tests."], "values": {"r²SCAN_gap_without_the_coupling_eV": 2.74, "r²SCAN_gap_with_the_coupling_eV": 2.74, "valence_top_at": "X", "conduction_bottom_at": "Γ", "valence_spin_splitting_meV": 0, "valence_spin_splitting_coefficient_α_eV_Å": 0, "conduction_spin_splitting_meV": 0, "conduction_spin_splitting_coefficient_α_eV_Å": 0}, "structure": {"cell": {"a": 8.592}, "sites": [["Cs", "8c", 0.25, 0.25, 0.25], ["Na", "4a", 0, 0, 0], ["Al", "4b", 0.5, 0.5, 0.5], ["H", "24e", 0.2916, 0, 0]], "relaxed_in": "r²SCAN", "starting_structure": "a calculated one from the Materials Project"}, "ground_state": {"method": "r²SCAN", "program": "dft", "energy_above_hull_meV_per_atom": 10, "magnetic_order": "none"}, "notes_on_the_results": {"notes": ["Without the coupling, neither edge is a threefold level that lies clear of the other bands, so no split-off energy is given.", "The remaining notes are on the crystal's structure and ground state.", "The crystal lies 10 meV per atom above another structure of this formula, one built by analogy with a form of Cs₂NaAlF₆, in space group R-3m."]}, "run_times": {"this_property": ["r²SCAN+SOC single point with band energies (10 atoms, 4×4×4 k-mesh, with a search for the band edges over many further k-points): 9 s on 16 vCPUs (Intel Xeon)."]}}